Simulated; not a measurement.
{"formula": "CaSn2S5", "space_group": "Pmmn", "property": "Mössbauer parameters", "of": {"nucleus": "119Sn"}, "method": {"name": "r²SCAN+rVV10", "program": "dft", "known_error": "In our tests its isomer shifts missed 27 measured ones by 0.12 mm/s on average, and its splittings were typically a quarter off, and too large for tin(II)."}, "notes": ["The parameters are for atoms at rest. Velocities are for the γ ray of 23.87 keV. The splitting has the sign of eQVzz, for the excited level's tabulated quadrupole moment Q of −132 mb (Stone, IAEA, INDC(NDS)-0833, 2021).", "The isomer shift is against CaSnO₃ or SnO₂, from the density at the nucleus by a straight line that is fitted to the measured shifts of 27 sites. How well it ranks similar crystals hasn't been tested.", "Spin–orbit coupling is left out, which can move the gradients at and beside Sn. In our tests it moved some heavy elements' by next to nothing, and Bi's in Bi₂Se₃ by over half.", "Where the asymmetry is near 1, the signs and Vzz's axis say little.", "The remaining notes are on the crystal's structure and ground state.", "The gap in r²SCAN+rVV10 is typically 20 to 30% too narrow, by our tests."], "caution": "The crystal's structure or ground state is in some doubt; see the notes after the results.", "values": {"sites": {"Sn": {"isomer_shift_mm_per_s": 1.36, "quadrupole_splitting_mm_per_s": 1.32, "Vzz_1e21_V_per_m2": -14.0, "asymmetry": 0.95, "Vzz_axis": "towards a neighbouring S"}}}, "structure": {"origin_choice": 2, "cell": {"a": 3.815, "b": 17.381, "c": 6.462}, "sites": [["Ca", "2a", 0.25, 0.25, 0.0327], ["Sn", "4e", 0.25, 0.6245, 0.4892], ["S", "2b", 0.25, 0.75, 0.303], ["S", "4e", 0.25, 0.066, 0.6835], ["S", "4e", 0.25, 0.6396, 0.8456]], "relaxed_in": "r²SCAN+rVV10", "starting_structure": "a calculated one from the Alexandria database"}, "ground_state": {"method": "r²SCAN+rVV10", "program": "dft", "energy_above_hull_meV_per_atom": 125, "magnetic_order": "none"}, "notes_on_the_results": {"notes": ["By Löwdin's projections, Sn's valence shell holds 1.17 s and 1.95 p electrons, of which the p orbital along the axis of Vzz holds 0.67 electrons, and the two across it 0.64 each on average. These counts move charge from anions to cations, so they compare only between sites with like neighbours, and to about 0.03 electron. In our tests an imbalance of under 0.2 electron followed the gradient poorly. In a few test crystals an s electron was worth about +3.6 mm/s of shift, and a p electron −0.4.", "The remaining notes are on the crystal's structure and ground state.", "Another structure of this formula, one from the Materials Project in space group Pbam, lies 48 meV per atom below the crystal."]}, "run_times": {"this_property": ["r²SCAN+rVV10 single point with electric field gradients (16 atoms, 100 k-points): 10 s on 16 vCPUs (AMD EPYC).", "r²SCAN+rVV10 single point (16 atoms, 100 k-points): 13 s on 16 vCPUs (AMD EPYC).", "Together these used 6.1 vCPU-minutes."]}}